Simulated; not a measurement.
{"formula": "BaNiO3", "space_group": "P6_3/mmc", "property": "point defect", "of": {"defect": "Cl on O's site"}, "method": {"name": "r²SCAN supercell at one k-point, searched from several starting structures in PBEsol, relaxed in VASP, given its energies by single points in our DFT code, corrected for its size, and set against HSE06's band edges", "program": "VASP 6.6.1 for the supercells' structures, with our DFT code for their energies, our DFT code for the band edges and the permittivity, and pydefect 0.10.1 for the correction", "known_error": "Twenty donors' levels were 0.15 eV from measured ones on average, but the seven deeper than 0.1 eV were 0.4 off and the worst 1.4; formation energies were 0.5 eV off for Schottky and Frenkel pairs, nearly all in halides, and a like calculation of neutral oxygen vacancies was 0.8 eV off. All those tests but the oxygen vacancies' had VASP's energies for the supercells, and not our DFT code's. The cells weren't relaxed again in our DFT code, which would usually change the energies only slightly. A capture's relaxation and emission peak are more sensitive to that."}, "notes": ["Charges from +1 to −1 were calculated, in a supercell of 60 atoms whose images lie 9.6 Å apart. There, at one mean-value k-point, away from Γ, VASP relaxed nine defect structures with PBEsol, and then, with r²SCAN, the best at each charge that the defect held. A relaxation stops, often at its first step in the second functional, once it is predicted to gain under 4 meV more in the first or 8 meV in the second, and that gain is counted. One that runs out of steps may have up to 50 meV left. The size correction (after Kumagai and Oba) uses a static permittivity of 12 to 103 by axis.", "Cl₂ and O₂ are taken as no richer than at 1000 K and 1 bar, and all else is at 0 K.", "The remaining notes are on the crystal's structure and ground state.", "The gap in r²SCAN is typically 20 to 30% too narrow, by our tests."], "caution": "Some of these results are doubtful; see the notes after them.", "structure": {"cell": {"a": 5.65, "c": 4.779}, "sites": [["Ba", "2c", "1/3", "2/3", 0.25], ["Ni", "2a", 0, 0, 0], ["O", "6h", 0.8533, 0.7066, 0.25]], "relaxed_in": "r²SCAN", "starting_structure": "a measured one from the Crystallography Open Database"}, "values": {"host_band_gap_eV": 3.25, "stable_charges": [1, 0], "further_charges_may_be_stable": true, "transition_levels": [{"charges": "+1/0", "above_valence_band_eV": 2.01, "below_conduction_band_eV": 1.24}], "formation_energy_with_fermi_level_at_valence_band_top_eV": {"+1": 0.15, "0": 2.16}, "formation_energy_with_fermi_level_in_mid_gap_eV": 1.77, "growth_for_these_energies": {"favours_the_defect": "most", "chemical_potentials_from_elements_at_0_K_eV": {"Cl": -1.8, "O": -1.1}, "in_equilibrium_with": ["solid BaCl₂ from the Materials Project", "solid NiO from the Materials Project"]}, "unpaired_electrons": {"+1": 0, "0": 1}, "capture_of_a_carrier": {"charge_before": 0, "captures": "hole", "zero_phonon_line_eV": 2.01, "relaxation_energy_eV": 0.61, "mean_phonon_energy_meV": 55, "huang_rhys_factor": 10.9, "classical_barrier_to_nonradiative_capture_eV": 0.82, "emission_peak_if_radiative_eV": 1.41, "emission_width_at_300_K_eV": 0.49}}, "ground_state": {"method": "r²SCAN", "program": "our DFT code", "energy_above_hull_meV_per_atom": 0, "magnetic_order": "none"}, "notes_on_the_results": {"notes": ["Aligned by the mean electrostatic potential, HSE06's valence-band top lies 1.19 eV below r²SCAN's, and its conduction-band bottom 0.45 eV above r²SCAN's, whose gap is 1.61 eV with the supercell's settings. Unless it is said below, a deep level stays put while those edges move, so its depth changes by that edge's shift.", "The formation energies and levels are from single points in our DFT code with r²SCAN, at the same k-point, on the structures that VASP relaxed: the perfect cell's and the defect's at charges of +1, 0 and −1. The elements' energies are our DFT code's too, as the chemical potentials are. The structures, the spins, the orbitals that decide which states count and the relaxation that follows a capture are VASP's. So are r²SCAN's own gap and band edges above.", "At a charge of +1, it has 2 Ni at 2.27 Å and 4 Ba at 2.99 to 3.04 Å, where O had 2 Ni at 1.87 Å and 4 Ba at 2.83 to 3.01 Å, and lies 0.4 Å off the site. At a charge of 0, with one unpaired electron and 73% of the atoms' spin on two Ni, it has 2 Ni at 2.31 Å, 2 O at 2.79 Å and 4 Ba at 2.96 to 3.01 Å, where O had 2 Ni at 1.87 Å and 4 Ba at 2.83 to 3.01 Å, and lies 0.5 Å off the site. At a charge of −1, with two unpaired electrons and 71% of the atoms' spin on two Ni, it has 2 Ni at 2.44 Å, 2 O at 2.72 Å and 4 Ba at 2.94 Å, where O had 2 Ni at 1.87 Å and 4 Ba at 2.83 to 3.01 Å, and lies 0.6 Å off the site.", "At a charge of 0 the defect can capture a hole from the valence-band top, which frees 2.01 eV. The atoms then move, by 1.6 amu^½ Å in mass-weighted distance, and give 0.61 eV to phonons, so the emission peaks at 1.41 eV. Of that relaxation, 0.31 eV is the correction for the cell's size, mostly for the ions' polarisation beyond it. The motion and its forces are only those within the cell. By the forces that set off that motion, the phonons' mean energy is 55 meV, and so the Huang–Rhys factor is 11. That makes the band 0.43 eV wide at half its height in the cold, and 0.49 eV at 300 K. The two states' parabolas cross 0.82 eV up, which is the classical barrier to capture without light. Any error in HSE06's gap passes into these energies. Stiff modes rule the phonons' mean energy, so the Huang–Rhys factor is a lower bound. In our tests in GaN, this method's emission peaks were 0.15 to 0.9 eV too low.", "At a charge of −1, but for the move of the conduction-band bottom to HSE06's, electrons are bound hardly more deeply than in the perfect crystal, if at all, and may lie on the host. So that charge isn't counted. Whether a charge more negative than 0 is stable isn't known, since that turns on an energy that this method can't give.", "These numbers aren't settled, and are only for information. With the Fermi level at the valence-band top, the formation energy came out at 4.29 eV at a charge of −1. Counted from the valence-band top, the runs put the level (0/−1) at 2.12 eV.", "Each charge's spin was chosen in PBEsol, at a k-point that splits degenerate levels, so a higher one may be the true one. Only the nearest neighbours are listed, so longer bonds may be left out. The host's Ni may turn high-spin beside a defect, which wasn't sought, so lower states may have been missed. In such a compound of Ni, HSE06's gap may be too wide as well as too narrow, and the levels' depths err with it. The edges' error also passes into the formation energies of charged states, and of those with a shallow or localised carrier."]}, "run_times": {"this_property": ["Our DFT code, r²SCAN single point, 5 runs: from 6 s (10 atoms, 80 k-points) to 76 s (60 atoms, 1 k-point, spin-polarised) on 4 vCPUs, summing to 3.6 min.", "Our DFT code, HSE06 single point with band energies (10 atoms, 80 k-points, bands at 2 k-points): 32 s on 16 vCPUs (AMD EPYC).", "Our DFT code, r²SCAN single point with band energies (10 atoms, 150 k-points, bands at 4 k-points): 6 s on 4 vCPUs (AMD EPYC).", "Our DFT code, r²SCAN DFPT Γ-point phonons, permittivity and Born charges with their ground state (10 atoms, 150 k-points, further k-points of its own for the field's response): 18 s on 16 vCPUs (AMD EPYC).", "Our DFT code, r²SCAN DFPT Γ-point phonons with their ground state (10 atoms, 576 k-points): 37 s on 16 vCPUs (AMD EPYC).", "pydefect, finite-size charge corrections, 10 runs: 2 to 3 s each on 4 vCPUs (AMD EPYC), summing to 28 s.", "Its runs, timed or not, include those on the perfect crystal, and any on an element, but not those behind its hull of competing phases."]}}